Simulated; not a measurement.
{"formula": "NiCu5", "space_group": "Cm", "property": "orbital make-up of the electronic states", "method": {"name": "r²SCAN, with Löwdin's projections of the states", "program": "our DFT code", "known_error": "In our tests on 61 crystals, our DFT code and VASP agreed within 0.05 eV on a centre and 1 point on a share nine times in ten, but another choice of orbitals often changes a share by 10 to 60% of itself, and typically moves a centre by 0.1 eV, or by 0.3 for an early metal's d and 0.7 for a metal's p."}, "notes": ["Our DFT code projects the states on free atoms' orbitals, made orthogonal by Löwdin's method, and our own script averages over energy, so counts and shares are approximate.", "A shell's centre is the mean energy of the middle 80% of its filled states, over all its element's atoms, and its marks are the means around their 10% and 90% points. Its count includes its share of the bonds, so a formally empty shell has one too.", "Energies are from the Fermi level, and states are counted down to −12 eV. A shell may have gaps between its marks, so its centre is a mean and needn't be a level. Weight in a distant band can pull a mark far out, and the centre too.", "Densities of states are of both spins, and are converged to about 5%, except beside narrow peaks and in dips. Those at the Fermi level are averaged over about 0.1 eV, so beside a steep edge they take in its tail."], "caution": "Some of these results are doubtful; see the notes after them.", "values": {"filled_shells": {"Ni 3d": {"electrons_per_atom": 9.0, "centre_eV": -1.43, "lower_mark_eV": -3.6, "upper_mark_eV": -0.4}, "Cu 3d": {"electrons_per_atom": 9.8, "centre_eV": -3.0, "lower_mark_eV": -4.6, "upper_mark_eV": -1.6}}, "states_at_the_fermi_level_per_eV_per_atom": 0.45, "mean_states_per_eV_per_atom_in_ranges_from_the_fermi_level": {"−1.5 to 0 eV": 1.18, "−0.3 to 0 eV": 0.52, "0 to 0.3 eV": 0.39, "0 to 1.5 eV": 0.3}, "shares_at_the_fermi_level_percent": {"Ni 3d": 34, "Cu 3d": 23, "the rest": 42}, "states_at_the_fermi_level_per_eV_per_atom_of_its_element": {"Ni 3d": 0.92, "Cu 3d": 0.13}}, "structure": {"cell": {"a": 9.334, "b": 2.513, "c": 5.981, "beta": 105.84}, "sites": [["Ni", "2a", 0, 0, 0], ["Cu", "2a", 0.055, 0, 0.6115], ["Cu", "2a", 0.3344, 0, 0.6689], ["Cu", "2a", 0.3892, 0, 0.2741], ["Cu", "2a", 0.6657, 0, 0.331], ["Cu", "2a", 0.7206, 0, 0.9439]], "relaxed_in": "r²SCAN", "starting_structure": "a calculated one from the Alexandria database"}, "ground_state": {"method": "r²SCAN", "program": "our DFT code", "energy_above_hull_meV_per_atom": 28, "magnetic_order": "none"}, "notes_on_the_results": {"notes": ["Within 1.5 eV of the Fermi level the density of states, per eV and atom and averaged over about 0.1 eV, is highest (1.84) at −0.85 eV. Within 1.5 eV of the Fermi level it is lowest (0.25) at the upper end of that range.", "The rest of the states lies in shells that aren't named, such as most elements' outer s, or in no orbital, as between the atoms. At the Fermi level it is so large that the named shells are a poor description. Most metals' empty p shells aren't projected on, so their neighbours' counts and shares take in part of that weight.", "The remaining notes are on the crystal's structure and ground state.", "Another structure of this formula, one from Alexandria in space group Cmmm, lies 14 meV per atom below the crystal."]}, "run_times": {"this_property": ["Our DFT code, r²SCAN single point with density of states (6 atoms, 1,350 k-points, 8,748-point k-mesh for the density of states): 3.2 min on 16 vCPUs (Intel Xeon)."]}}